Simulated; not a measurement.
{"formula": "LuCuO3", "space_group": "Pnma", "property": "vacancy", "of": {"defect": "Cu vacancy", "charge": 0}, "method": {"name": "r²SCAN supercell, relaxed in a fixed cell", "program": "dft", "known_error": "In 25 pure metals the vacancy's energy was 0.3 eV from the measured one on average and up to 1.1 eV off, and five vacancies other than O's in compounds with a gap were 0.2 to 1.1 eV too low; no alloy or metallic compound was checked, and of magnetic compounds only two oxides, whose O vacancies were 0.3 and 0.9 eV too high."}, "notes": ["It is in a supercell of 80 atoms that repeats every 10.3 Å.", "In the compound the chemical potential of Cu is at most its element's, and wherever it is lower, the vacancy costs less by as much.", "Only the neutral defect was calculated, though in a crystal with a gap a charged one may cost less."], "caution": "Some of these results are doubtful; see the notes after them.", "values": {"formation_energy_with_its_atom_put_in_its_element_eV": 4.16, "the_same_with_no_atom_moved_eV": 5.0, "element_as": "fcc Cu (space group Fm-3m)", "change_of_net_moment_muB": 2.9}, "structure": {"cell": {"a": 6.124, "b": 6.878, "c": 5.133}, "sites": [["Lu", "4c", 0.1036, 0.25, 0.4763], ["Cu", "4a", 0, 0, 0], ["O", "4c", 0.4499, 0.25, 0.6274], ["O", "8d", 0.1544, 0.5522, 0.7026]], "relaxed_in": "r²SCAN", "starting_structure": "a calculated one from the Open Quantum Materials Database"}, "ground_state": {"method": "r²SCAN", "program": "dft", "energy_above_hull_meV_per_atom": 47, "magnetic_order": "none"}, "notes_on_the_results": {"notes": ["Relaxing moves the nearest atoms: 4 O by between 0.01 Å inwards and 0.31 Å outwards.", "The crystal's gap in r²SCAN is 0.43 eV, and the vacancy leaves 1.0 holes in the valence band or near it. Electrons or holes crowd the band of so small a cell, and an estimate of that, 0.02 eV, has been taken off the energy.", "Many real oxides, nitrides and halides trap a hole on one or two anions beside a cation's vacancy, and a functional without exact exchange tends to spread it. So such a vacancy's empty levels may lie much deeper in the gap, and nothing here shows that it is a shallow acceptor.", "A learned potential (PET-OMat) gave DFT its first guess. It also pushed the atoms around this vacancy to look for other minima, and the lowest that it reached in that way led DFT to the same energy as another starting structure. From the undistorted crystal, DFT reached the same energy. Three further starting structures for DFT had a new bond between two of the vacancy's anions. Those gave no clearly lower form. Also relaxed: the same site from a starting structure with bonded anions, 0.15 eV higher (its largest move is O's 0.93 Å and its shortest new contact is O–O at 1.44 Å); the same site from a starting structure with bonded anions, 1.65 eV higher (its largest move is O's 1.36 Å, its shortest new contact is O–O at 1.27 Å and its highest filled level lies about 0.6 eV above the valence band).", "The remaining notes are on the crystal's structure and ground state.", "Learned potentials relaxed some other structures of this formula and put them higher, and DFT didn't calculate them, so one may still be lower.", "In r²SCAN, a gap as narrow as this crystal's is often half the real one, or less."]}, "run_times": {"this_property": ["The learned potential PET-OMat, relaxations of a supercell with a vacancy (79 atoms, 1 defect position): 66 s on 16 vCPUs (AMD EPYC).", "r²SCAN relaxation in a fixed cell, 13 runs (16 k-points): from 48 s (80 atoms, 5 steps) to 2.9 min (79 atoms, spin-polarised, 5 steps) on 16 vCPUs (AMD EPYC), summing to 24 min.", "r²SCAN single point, 19 runs (79 atoms, spin-polarised): from 62 s (16 k-points) to 4.4 min (45 k-points) on 16 vCPUs (AMD EPYC), summing to 36 min.", "r²SCAN single point, 2 runs (20 atoms): 13 s (64 k-points) and 22 s (180 k-points) on 4 vCPUs (AMD EPYC).", "Together these used 16 vCPU-hours.", "Its runs, timed or not, include those on the perfect crystal, but not any shared ones behind its element's energy."]}}